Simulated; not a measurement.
{"formula": "Y12Ni6In", "space_group": "Im-3", "property": "orbital make-up of the electronic states", "method": {"name": "r²SCAN, with Löwdin's projections of the states", "program": "our DFT code", "known_error": "In our tests on 61 crystals, our DFT code and VASP agreed within 0.05 eV on a centre and 1 point on a share nine times in ten, but another choice of orbitals often changes a share by 10 to 60% of itself, and typically moves a centre by 0.1 eV, or by 0.3 for an early metal's d and 0.7 for a metal's p."}, "notes": ["Our DFT code projects the states on free atoms' orbitals, made orthogonal by Löwdin's method, and our own script averages over energy, so counts and shares are approximate.", "A shell's centre is the mean energy of the middle 80% of its filled states, over all its element's atoms, and its marks are the means around their 10% and 90% points. Its count includes its share of the bonds, so a formally empty shell has one too.", "Energies are from the Fermi level, and states are counted down to −12 eV, or −17 for Y 4d, In 5s and In 5p. A shell may have gaps between its marks, so its centre is a mean and needn't be a level. Weight in a distant band can pull a mark far out, and the centre too.", "Densities of states are of both spins, and are converged to about 5%, except beside narrow peaks and in dips. Those at the Fermi level are averaged over about 0.1 eV, so beside a steep edge they take in its tail.", "The rest of the states lies in shells that aren't named, such as most elements' outer s, or in no orbital, as between the atoms. Most metals' empty p shells aren't projected on, so their neighbours' counts and shares take in part of that weight.", "The d shell of Y is wide enough to take in part of the neighbours' states, so its weight in the filled states and at the Fermi level can be too high.", "These states are calculated without spin–orbit coupling, which would split In 5p."], "caution": "The crystal's structure or ground state is in some doubt; see the notes after the results.", "structure": {"cell": {"a": 9.732}, "sites": [["Y", "24g", 0, 0.1885, 0.3034], ["Ni", "12e", 0.1201, 0, 0.5], ["In", "2a", 0, 0, 0]], "relaxed_in": "r²SCAN", "starting_structure": "a calculated one from the Materials Project"}, "values": {"filled_shells": {"Y 4d": {"electrons_per_atom": 2.1, "centre_eV": -1.53, "lower_mark_eV": -3.2, "upper_mark_eV": -0.2}, "Ni 3d": {"electrons_per_atom": 8.9, "centre_eV": -2.03, "lower_mark_eV": -2.8, "upper_mark_eV": -1.2}, "In 5s": {"electrons_per_atom": 1.2, "centre_eV": -5.53, "lower_mark_eV": -6.1, "upper_mark_eV": -3.5}, "In 5p": {"electrons_per_atom": 2.7, "centre_eV": -1.46, "lower_mark_eV": -3.0, "upper_mark_eV": -0.4}}, "states_at_the_fermi_level_per_eV_per_atom": 0.89, "mean_states_per_eV_per_atom_in_ranges_from_the_fermi_level": {"−1.5 to 0 eV": 0.94, "−0.3 to 0 eV": 0.88, "0 to 0.3 eV": 0.77, "0 to 1.5 eV": 0.98}, "shares_at_the_fermi_level_percent": {"Y 4d": 63, "Ni 3d": 15, "In 5p": 3, "the rest": 19}, "states_at_the_fermi_level_per_eV_per_atom_of_its_element": {"Y 4d": 0.88, "Ni 3d": 0.42, "In 5s": 0.013, "In 5p": 0.51}}, "ground_state": {"method": "r²SCAN", "program": "our DFT code", "energy_above_hull_meV_per_atom": 0, "magnetic_order": "ferromagnetic", "kind_of_order_is_decided_in_this_method": false}, "notes_on_the_results": {"notes": ["Within 1.5 eV of the Fermi level the density of states, per eV and atom and averaged over about 0.1 eV, is highest (1.87) at the lower end of that range. Within 1.5 eV of the Fermi level it is lowest (0.36) at +0.40 eV.", "The remaining notes are on the crystal's structure and ground state.", "The magnetic order is undecided, since a rougher run with opposed spins, which are slight within the atomic spheres, ended near or below parallel spins and wasn't followed up. DFT often gives a metal weak moments that the real one lacks, so this one's may not be real."]}, "run_times": {"this_property": ["Our DFT code, r²SCAN single point with density of states (19 atoms, 5×5×5 k-mesh, 10×10×10 k-mesh for the density of states, spin-polarised): 94 s on 16 vCPUs (AMD EPYC)."]}}